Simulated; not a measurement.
{"formula": "TlAgSbTe3", "space_group": "P2_1/m", "property": "Mössbauer parameters", "of": {"nucleus": "121Sb"}, "method": {"name": "r²SCAN+rVV10", "program": "dft", "known_error": "In our tests its isomer shifts missed 16 measured ones by 0.5 mm/s on average, and its quadrupole couplings missed 83 measured ones of various elements, three of them Sb's, by 10% in the median."}, "notes": ["The parameters are for atoms at rest. Velocities are for the γ ray of 37.13 keV. The coupling is eQVzz, for the ground level's tabulated quadrupole moment Q of −543 mb (Stone, IAEA, INDC(NDS)-0833, 2021).", "The isomer shift is against InSb, from the density at the nucleus by a straight line that is fitted to the measured shifts of 16 sites. In our tests that line put InSb itself at +0.47 mm/s, and not at zero. How well it ranks similar crystals hasn't been tested.", "Spin–orbit coupling is left out, which can move the gradients at and beside Tl, Sb and Te. In our tests it moved some heavy elements' by next to nothing, and Bi's in Bi₂Se₃ by over half."], "structure": {"cell": {"a": 9.246, "b": 4.249, "c": 9.822, "beta": 104.06}, "sites": [["Tl", "2e", 0.191, 0.25, 0.2591], ["Ag", "2e", 0.0665, 0.25, 0.5858], ["Sb", "2e", 0.6701, 0.25, 0.1362], ["Te", "2e", 0.1068, 0.25, 0.8834], ["Te", "2e", 0.5537, 0.25, 0.8271], ["Te", "2e", 0.7496, 0.25, 0.4603]], "relaxed_in": "r²SCAN+rVV10", "starting_structure": "a calculated one from the Alexandria database"}, "values": {"sites": {"Sb": {"isomer_shift_mm_per_s": -4.69, "quadrupole_coupling_mm_per_s": -0.79, "Vzz_1e21_V_per_m2": 1.8, "asymmetry": 0.54, "Vzz_axis": "at 64° to its shortest bond (to Te)"}}}, "ground_state": {"method": "r²SCAN+rVV10", "program": "dft", "energy_above_hull_meV_per_atom": 44, "magnetic_order": "none"}, "notes_on_the_results": {"notes": ["By Löwdin's projections, Sb's valence shell holds 1.85 s and 2.76 p electrons, of which the p orbital along the axis of Vzz holds 0.90 electrons, and the two across it 0.93 each on average. These counts move charge from anions to cations, so they compare only between sites with like neighbours, and to about 0.03 electron. In our tests an imbalance of under 0.2 electron followed the gradient poorly. In a few test crystals an s electron was worth about −19 mm/s of shift, and a p electron +1."]}, "run_times": {"this_property": ["r²SCAN+rVV10 single point with electric field gradients, 2 runs (12 atoms): 18 s (240 k-points) and 34 s (528 k-points) on 16 vCPUs (Intel Xeon).", "r²SCAN+rVV10 single point (12 atoms, 240 k-points): 40 s on 16 vCPUs (Intel Xeon).", "Together these used 25 vCPU-minutes."]}}